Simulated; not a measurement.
{"formula": "Sb2Te3", "space_group": "R-3m", "property": "the elastic constants, and the bulk, shear and Young's moduli", "method": {"name": "small strains, starting from the crystal as relaxed in BLYP", "program": "our DFT code", "run_in": "BLYP", "as_run": ["Our DFT code strained the relaxed crystal, in BLYP."], "by_quantity": ["elastic constant C₁₁, elastic constant C₁₂, elastic constant C₁₃, elastic constant C₃₃, elastic constant C₄₄, elastic constant C₆₆: BLYP; from a calculation that gave no moduli"], "in_general": "The cell is strained slightly along each independent direction, its atoms are relaxed, and the elastic constants are read from the stresses, in the ground state's own method and magnetic order. The moduli are Hill's means for a dense polycrystal at 0 K. They say how a perfect crystal gives at first, and nothing of when it yields or breaks. Our DFT code, VASP or ABINIT gives the forces and stresses, and our own scripts fit the constants to them. Outside our DFT code they also relax the atoms, and they correct VASP's stress for its cutoff."}, "notes": ["Our DFT code strained the relaxed crystal, in BLYP."], "caution": "Some of these results are doubtful; see the notes after them.", "structure": {"cell": {"a": 4.456, "c": 49.912}, "sites": [["Sb", "6c", 0, 0, 0.3746], ["Te", "3a", 0, 0, 0], ["Te", "6c", 0, 0, 0.2582]], "relaxed_in": "BLYP", "starting_structure": "a measured one from the Crystallography Open Database"}, "values": {"bulk_modulus_in_GPa": null, "shear_modulus_in_GPa": null, "Young's_modulus_in_GPa": null}, "notes_on_the_results": {"notes": ["Elastic constants in GPa (atoms relaxed under strains of about 1%, x along a and y in the plane of a and b): C₁₁ = 32.8, C₁₂ = 6.7, C₁₃ = 0.0, C₃₃ = 0.4, C₄₄ = 0.2, C₁₄ = −0.2.", "Hill's mean would give a bulk modulus of 4.6 GPa and a shear modulus of 3.5 GPa. Those may be far off, and don't count as results, since the strain ε₃ costs too little to tell whether the crystal is mechanically stable."], "on_the_method": {"caveats": ["Its layers, chains or molecules are all but unbound in this functional, so its volume probably depends on where the relaxation stopped."]}}, "run_times": {"this_calculation": ["Our DFT code, BLYP relaxation in a fixed cell for the elastic constants, 4 runs (5 atoms, 200 k-points, cell with vacuum): from 10 s (3 steps) to 15 s (4 steps) on 16 vCPUs (Intel Xeon), summing to 50 s.", "Our DFT code, BLYP relaxation in a fixed cell for the elastic constants (5 atoms, 200 k-points, cell with vacuum, 2 steps): 9 s on 4 vCPUs (Intel Xeon).", "Our DFT code, BLYP single point for the elastic constants (5 atoms, 200 k-points, cell with vacuum): 12 s on 4 vCPUs (Intel Xeon).", "Together these used 15 vCPU-minutes."]}}